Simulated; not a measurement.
{"material": "amorphous Si oxynitride with 38% N", "nominal_atomic_percent": {"N": 23.82, "O": 38.87, "Si": 37.3}, "how_its_cells_were_made": "The learned potential PET-MAD-S 1.6 cooled 6 melts of about 100 atoms (starting temperature 3600 to 4400 K) at 80 to 98 K/ps, with its pressure corrected to DFT's, to 45% of their starting temperature, and then to 300 K in a few ps. VASP, in r²SCAN+rVV10 without spin, then relaxed each glass's atoms and volume at 0 K. Springs kept the hot anions from pairing. So fast a quench leaves more disorder than a real glass has, and the composition may really crystallise or unmix.", "cell": "Number 3 of 6. One cell's values scatter about the glass's.", "atoms_in_the_cell": {"N": 24, "O": 40, "Si": 38}, "structure": {"method": "A learned potential's quench, last relaxed in r²SCAN+rVV10 by our DFT code.", "cubic_cell_side_angstrom": 10.908, "positions_angstrom": {"N": [[0.49, 5.89, 3.68], [8.57, 8.52, 7.51], [1.86, 5.2, 5.87], [6.87, 4.0, 5.8], [10.52, 6.81, 1.21], [8.37, 5.37, 1.01], [7.49, 2.97, 0.14], [3.85, 8.91, 8.92], [5.27, 1.83, 6.29], [1.83, 1.71, 6.61], [3.72, 6.96, 10.5], [9.19, 6.7, 9.58], [7.36, 0.26, 7.57], [3.56, 9.52, 3.34], [5.8, 9.23, 0.71], [1.27, 10.48, 4.93], [10.5, 8.56, 3.39], [3.87, 9.66, 5.87], [3.47, 1.36, 4.47], [10.27, 1.01, 6.59], [3.36, 9.54, 0.79], [7.83, 1.41, 5.04], [8.05, 7.53, 2.78], [3.02, 6.56, 7.55]], "O": [[1.2, 10.17, 2.28], [8.85, 9.08, 0.93], [8.37, 2.51, 7.48], [1.67, 4.82, 1.47], [7.55, 0.34, 0.21], [8.18, 9.11, 5.08], [1.19, 10.14, 7.74], [1.3, 2.04, 1.4], [10.79, 3.48, 5.33], [5.8, 2.21, 9.0], [1.09, 10.8, 10.4], [7.57, 9.13, 9.59], [5.84, 8.48, 4.02], [9.91, 1.42, 0.29], [8.89, 5.05, 6.66], [1.43, 8.12, 9.36], [5.93, 8.92, 7.32], [7.15, 4.42, 8.63], [2.03, 7.49, 2.17], [4.93, 0.68, 2.17], [7.35, 6.76, 5.58], [9.92, 7.15, 5.64], [8.54, 5.12, 3.85], [1.44, 7.84, 5.36], [3.58, 3.63, 6.9], [3.63, 2.94, 2.12], [10.14, 9.42, 9.39], [3.84, 7.06, 4.93], [1.95, 4.58, 8.83], [6.41, 5.05, 2.35], [5.72, 2.62, 3.71], [1.06, 2.37, 9.82], [9.93, 0.29, 3.62], [10.6, 4.57, 10.38], [1.68, 3.47, 3.63], [10.79, 3.49, 7.87], [5.7, 4.52, 10.7], [7.49, 10.31, 3.03], [8.26, 1.78, 2.34], [4.65, 0.2, 8.12]], "Si": [[0.89, 0.21, 6.5], [6.49, 3.44, 9.74], [8.52, 7.82, 6.01], [0.93, 4.51, 4.62], [9.55, 8.02, 1.99], [7.83, 3.99, 7.27], [2.98, 10.62, 4.67], [2.05, 3.33, 2.07], [9.67, 5.85, 10.89], [1.0, 6.2, 2.05], [4.4, 1.91, 3.11], [2.96, 7.43, 9.08], [0.13, 7.35, 4.5], [4.45, 9.61, 7.54], [7.85, 5.85, 2.56], [6.92, 4.45, 0.89], [0.6, 3.81, 9.29], [3.5, 2.17, 6.12], [9.13, 8.19, 9.09], [4.31, 8.51, 10.61], [0.24, 2.55, 6.62], [5.85, 1.19, 7.75], [2.62, 4.87, 7.39], [8.56, 1.14, 6.62], [2.37, 9.05, 2.05], [4.37, 8.54, 4.62], [7.38, 8.81, 3.7], [0.61, 1.36, 0.06], [0.83, 9.62, 9.27], [8.36, 1.65, 0.72], [0.23, 10.15, 3.6], [8.36, 0.73, 3.55], [2.54, 6.78, 5.91], [7.92, 5.25, 5.33], [6.41, 2.49, 5.17], [7.28, 9.52, 7.92], [7.43, 9.65, 0.28], [4.67, 10.08, 1.72]]}}, "density": {"method": "The volume that VASP's r²SCAN+rVV10 gave after the learned potential's quench.", "known_error": "It was 4% from the measured density (root mean square) in 45 oxide glasses and dense films.", "g_per_cm3": 2.61}, "thermal_conductivity": {"method": "Calculated by the harmonic theory of Allen and Feldman, in r²SCAN+rVV10 without spin, by our plane-wave PAW DFT code. That relaxed the cell's atoms again at its volume, to 0.003 eV/Å, and found its force constants by perturbation theory, at 500 eV and Γ. They were interpolated to 4×4×4 wavevectors, with the long-ranged forces of the Born charges. A mode's diffusivity sums its couplings to the others by the heat flux, and we gave that sum's delta function a Gaussian's standard deviation of 1.6 meV, which is four spacings of the lower half of the modes. The modes have Bose–Einstein statistics, and the structure is frozen at every temperature. Anharmonicity, the long free paths of sound waves, any electrons' heat and a film's interfaces are left out.", "known_error": "It usually reads low, and it failed its check on films. For about 55 bulk oxide glasses at room temperature, it gave a median 0.8 of the measured value, and 0.65 to 1.1 for eight in ten. About a quarter of those were measured as diffusivities, which we multiplied by our own heat capacities. For 19 oxide and nitride films the median was 0.8 too, but that range was 0.5 to 1.6, and it predicted the changes between one laboratory's films no better than assuming none. In–Zn and In–Ga–Zn oxides read 0.45 to 0.75, and no oxide of Hf or Zr could be checked. Other temperatures are nearly unchecked, and the cold values can be much lower still, as Si₃N₄'s was at 100 K.", "at_300_k_w_per_m_k": 1.06, "along_x_y_and_z_at_300_k_w_per_m_k": [0.975, 1.05, 1.17], "by_temperature_w_per_m_k": {"100 K": 0.445, "150 K": 0.671, "200 K": 0.839, "250 K": 0.966, "300 K": 1.06, "400 K": 1.2, "500 K": 1.28, "600 K": 1.33}}, "dielectric_response": {"method": "Perturbation theory in r²SCAN+rVV10 by our DFT code, on a shifted 2×2×2 mesh, with the ions' part from the harmonic modes at Γ. One soft mode can dominate that part in a cell.", "known_error": "These weren't themselves checked against measurements. In 356 oxide cells both constants were a median 2% above those of a method in VASP, whose static constant erred by about 25% against measured oxides. That one was 1.6 to 1.8 times too high for five of nine films with much La or Zr, and only 0.4 to 0.6 of the four highest measured constants, those of Nb₂O₅, SrTa₂O₆, LaLuO₃ and a bismuth borate.", "electronic_dielectric_constant": 2.85, "static_dielectric_constant": 5.43, "mean_born_charges_e": {"N": -2.11, "O": -1.77, "Si": 3.19}}, "run_times": ["r²SCAN+rVV10 relaxation, perturbation theory with a field and Allen–Feldman sums in our DFT code (102 atoms): 333 s on 16 vCPUs (AMD EPYC)."]}